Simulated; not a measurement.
{"material": "amorphous Zr₀.₆Pr₀.₄O₁.₈ on monolayer WSe₂", "family": "amorphous insulators on monolayer channels", "design": {"channel": "WSe2", "host": "Zr", "guest": "Pr", "share": 0.4, "nitrogen": 0}, "what": "one periodic stack of amorphous Zr₀.₆Pr₀.₄O₁.₈ and monolayer WSe₂, with two interfaces", "formula": "Pr16W12Zr24H8O76Se24", "method": "A stack is periodic, with one perfect trigonal prismatic sheet of 12 formula units between the two faces of a film of the insulator. The film was melted and quenched alone by the learned potential PET-MAD, with every mass set to 25 u, and four hydrogens on each face, which extra anions balance (two H₂O in an oxide). Restraints kept it within 21 Å, the anions apart, and each hydrogen on an anion near its face. That potential, with D3's dispersion, laid the sheet on the film and set the stack's height. Then r²SCAN+rVV10 relaxed its atoms for up to about eight steps at Γ, and r²SCAN at one other k-point lined up the sheet and the film's middle by the potentials at their atoms. The insulator's edges are medians over 6 cells of the glass alone, which PET-MAD quenched and r²SCAN relaxed. They are from PBE0 with 1/ε∞ of exact exchange, in one snapshot of PET-MAD's zero-point and 300 K vibrations. The sheet is cut from the 2H crystal, as r²SCAN+rVV10 relaxes that. Its edges are the free sheet's in HSE06, each moved as spin–orbit coupling moves r²SCAN's. The code is our DFT code, but for the crystal, the spin–orbit shifts and the glass's ε∞, which are VASP's.", "check_against_measurements": {"summary": "This method failed its check, against 20 barriers for holes by photoemission on MoS₂ and WS₂ of one or more layers. A change of insulator was 1.31 eV off (root mean square), where 0.5 was allowed and predicting no change gives 1.28. The values were 1.0 eV off, and the worst, one each of TiO₂ and ZnO, 2.5 eV. Three changes of channel on silica were 0.95 eV off, against 0.57. Six conduction edges by internal photoemission were from 0.4 eV too low to 1.4 eV too high. These figures are from before hydrogen was tethered to the anions in the melt. The channel's gap, which the barrier for electrons subtracts, is unchecked, as are the density, the permittivity and the bonds.", "properties": {}}, "known_limit": "Where our DFT code holds a lanthanide's 4f shell in the core, it uses pslibrary's PAW files with an added f projector. That projector was set by agreement with VASP, so a repeat in VASP isn't wholly independent.", "caveats": ["The barriers rest on the dipoles of the film's faces, which the potential and the assumed amount of hydrogen set, and the standard errors leave that out. The potential feels no long-range field, and nothing keeps a film unpolarised. So a stack's barriers are for the film's middle, between faces whose own can differ by 2 eV. An insulator that is grown on a sheet may meet it quite differently, and its screening of the sheet's gap isn't included.", "A stack has a gap if r²SCAN gives it over 0.3 eV at its one k-point. The others are averaged in, and the mean is unsound if they are the majority.", "The learned potential treated Pr as La. DFT has Pr with its 4f shell in the core, so the edges leave out any 4f levels.", "By our own rule, a cell is partly crystallised if its cations' strongest Bragg peak is over half a perfect crystal's. Glassy ones have 0.15 to 0.4 of it, and some lie between.", "The hybrid's gaps of these glasses can miss those of real films by about 2 eV either way. Silica's is 9.9 eV against a measured 8.9 (Afanas'ev and Stesmans, 2000).", "The quick quench leaves defects in some films, such as molecules of water, or silicon with under four anions."], "this_stack": {"electron_barrier_ev": 2.387, "hole_barrier_ev": 1.469, "r2scan_gap_at_one_k_point_ev": 2.115}, "mean_of_all_stacks": {"electron_barrier_ev": 2.228, "hole_barrier_ev": 1.626, "percent_with_a_gap": 100.0}, "partly_crystallised": false, "strongest_bragg_peak_of_the_cations": 0.422, "closest_pair_across_without_hydrogen": {"atoms": "Se–O", "angstrom": 2.87}, "hydrogens_on_no_anion": 0, "oxygens_with_two_or_more_hydrogens": 0, "quench_ps": 14.4, "structure_from_learned_potential": {"lattice_angstrom": [[11.424, 0.0, 0.0], [-5.712, 9.894, 0.0], [0.0, 0.0, 24.127]], "sites_fractional": [["W", 0.1448, 0.6687, 0.0582], ["Se", 0.8117, 0.3355, 0.9894], ["Se", 0.8126, 0.3366, 0.128], ["W", 0.3137, 0.0032, 0.0587], ["Se", 0.9787, 0.6686, 0.9891], ["Se", 0.979, 0.6686, 0.1276], ["W", 0.147, 0.168, 0.0587], ["Se", 0.8139, 0.8372, 0.9893], ["Se", 0.8129, 0.835, 0.1277], ["W", 0.3099, 0.5006, 0.0574], ["Se", 0.9797, 0.17, 0.9921], ["Se", 0.9798, 0.1704, 0.1275], ["W", 0.4816, 0.8383, 0.0586], ["Se", 0.1443, 0.5029, 0.9886], ["Se", 0.1458, 0.503, 0.1267], ["W", 0.4797, 0.3353, 0.0577], ["Se", 0.1467, 0.0016, 0.9895], ["Se", 0.1457, 0.0001, 0.1271], ["W", 0.6479, 0.6697, 0.0581], ["Se", 0.3111, 0.3331, 0.9892], ["Se", 0.3143, 0.3375, 0.1261], ["W", 0.8118, 0.0015, 0.0594], ["Se", 0.479, 0.6695, 0.9904], ["Se", 0.4776, 0.6675, 0.1256], ["W", 0.6462, 0.1694, 0.0591], ["Se", 0.3143, 0.8368, 0.9905], ["Se", 0.3131, 0.8352, 0.1274], ["W", 0.8128, 0.5027, 0.0585], ["Se", 0.4798, 0.1684, 0.9892], ["Se", 0.479, 0.1701, 0.1278], ["W", 0.9792, 0.8348, 0.0582], ["Se", 0.6466, 0.5023, 0.989], ["Se", 0.6451, 0.5021, 0.127], ["W", 0.9784, 0.3378, 0.0586], ["Se", 0.648, 0.0046, 0.9902], ["Se", 0.6462, 0.0024, 0.1286], ["O", 0.6628, 0.2962, 0.5844], ["Zr", 0.4293, 0.0606, 0.4626], ["O", 0.4687, 0.6866, 0.5638], ["O", 0.7915, 0.9742, 0.5114], ["O", 0.2223, 0.1869, 0.3326], ["Pr", 0.4194, 0.5704, 0.728], ["Zr", 0.0246, 0.0486, 0.3033], ["Pr", 0.6532, 0.6802, 0.3427], ["O", 0.8999, 0.4669, 0.3245], ["Zr", 0.8072, 0.8985, 0.7531], ["O", 0.7236, 0.8983, 0.407], ["Pr", 0.0707, 0.239, 0.7063], ["O", 0.3121, 0.0592, 0.3975], ["O", 0.0509, 0.7325, 0.3852], ["O", 0.2861, 0.6902, 0.7499], ["Zr", 0.2731, 0.5498, 0.5856], ["O", 0.9201, 0.3795, 0.4357], ["O", 0.6167, 0.7811, 0.7746], ["Pr", 0.38, 0.145, 0.6983], ["O", 0.0497, 0.2554, 0.4076], ["O", 0.5597, 0.0883, 0.6958], ["O", 0.3463, 0.1838, 0.4934], ["O", 0.4985, 0.9577, 0.2906], ["Zr", 0.2231, 0.8611, 0.5808], ["O", 0.4522, 0.4307, 0.8757], ["O", 0.8855, 0.4552, 0.8132], ["O", 0.0511, 0.697, 0.7682], ["O", 0.2356, 0.4647, 0.6587], ["O", 0.8273, 0.4835, 0.5106], ["O", 0.2887, 0.4905, 0.2253], ["O", 0.2037, 0.5379, 0.4481], ["O", 0.8995, 0.2423, 0.5281], ["Zr", 0.2742, 0.3481, 0.8396], ["Pr", 0.1127, 0.916, 0.8023], ["O", 0.1138, 0.06, 0.7111], ["O", 0.6707, 0.4992, 0.3813], ["O", 0.537, 0.2418, 0.3078], ["Zr", 0.1498, 0.688, 0.6979], ["Zr", 0.6924, 0.3453, 0.3525], ["Pr", 0.4903, 0.9144, 0.76], ["O", 0.5103, 0.7862, 0.6806], ["Zr", 0.8329, 0.6667, 0.5496], ["O", 0.8253, 0.9598, 0.6683], ["O", 0.1715, 0.7877, 0.8683], ["O", 0.3476, 0.5654, 0.8276], ["O", 0.5209, 0.6293, 0.4391], ["O", 0.9929, 0.5044, 0.6919], ["Zr", 0.0006, 0.9237, 0.651], ["O", 0.0631, 0.9027, 0.2864], ["O", 0.5717, 0.5876, 0.6561], ["O", 0.467, 0.7419, 0.3527], ["O", 0.7597, 0.1894, 0.3517], ["O", 0.3824, 0.281, 0.6137], ["O", 0.8322, 0.8199, 0.5923], ["O", 0.8907, 0.8955, 0.8274], ["Zr", 0.208, 0.1645, 0.4171], ["O", 0.2348, 0.3706, 0.5415], ["Pr", 0.0536, 0.6278, 0.463], ["Pr", 0.131, 0.5765, 0.8301], ["O", 0.8043, 0.5592, 0.628], ["O", 0.4144, 0.4855, 0.3276], ["O", 0.8182, 0.1989, 0.6323], ["O", 0.175, 0.1695, 0.236], ["Zr", 0.598, 0.1029, 0.6144], ["Zr", 0.3464, 0.5533, 0.3932], ["O", 0.1952, 0.7583, 0.2773], ["O", 0.6308, 0.553, 0.7913], ["Pr", 0.9465, 0.1107, 0.8616], ["O", 0.3938, 0.0257, 0.6102], ["Zr", 0.7565, 0.2886, 0.4902], ["Zr", 0.239, 0.3642, 0.2843], ["Zr", 0.0845, 0.3424, 0.4831], ["O", 0.3131, 0.3654, 0.4291], ["Zr", 0.8558, 0.0766, 0.5857], ["Pr", 0.3372, 0.0396, 0.3023], ["O", 0.7971, 0.9483, 0.2994], ["O", 0.1409, 0.9884, 0.5818], ["O", 0.1545, 0.1386, 0.8497], ["O", 0.1222, 0.8349, 0.662], ["Zr", 0.2272, 0.1873, 0.5593], ["Zr", 0.8917, 0.9407, 0.4522], ["O", 0.2392, 0.705, 0.6179], ["O", 0.5967, 0.731, 0.2516], ["O", 0.0328, 0.7162, 0.5504], ["O", 0.6416, 0.9548, 0.5907], ["Zr", 0.5905, 0.4283, 0.622], ["O", 0.8188, 0.6596, 0.281], ["Zr", 0.6205, 0.7725, 0.6242], ["O", 0.6106, 0.2654, 0.434], ["O", 0.6275, 0.539, 0.5468], ["Pr", 0.5639, 0.8538, 0.4865], ["O", 0.1804, 0.4842, 0.3326], ["Zr", 0.9735, 0.3349, 0.3514], ["O", 0.3257, 0.9854, 0.7649], ["Zr", 0.6285, 0.9815, 0.3483], ["O", 0.591, 0.3593, 0.6978], ["O", 0.0781, 0.1219, 0.4892], ["O", 0.8915, 0.7936, 0.7191], ["O", 0.5942, 0.0959, 0.5144], ["O", 0.8583, 0.7613, 0.4739], ["O", 0.0984, 0.4974, 0.5443], ["O", 0.0164, 0.0046, 0.3856], ["Pr", 0.565, 0.6637, 0.8611], ["Zr", 0.015, 0.6974, 0.3088], ["Pr", 0.3652, 0.7072, 0.2649], ["O", 0.5777, 0.9075, 0.855], ["O", 0.049, 0.1393, 0.613], ["O", 0.282, 0.3354, 0.7563], ["Pr", 0.8116, 0.5507, 0.7369], ["O", 0.0187, 0.2349, 0.2938], ["Pr", 0.9103, 0.4299, 0.6048], ["O", 0.8927, 0.1029, 0.7702], ["O", 0.0926, 0.3458, 0.8504], ["O", 0.3079, 0.8817, 0.5022], ["Pr", 0.5368, 0.4399, 0.4628], ["O", 0.5179, 0.9768, 0.414], ["H", 0.825, 0.7114, 0.2485], ["H", 0.751, 0.8999, 0.2656], ["H", 0.5861, 0.6679, 0.2229], ["H", 0.1405, 0.1628, 0.199], ["H", 0.5813, 0.467, 0.8106], ["H", 0.8282, 0.3653, 0.827], ["H", 0.2204, 0.827, 0.9021], ["H", 0.559, 0.9475, 0.8865]]}, "structure_after_r2scan": {"lattice_angstrom": [[11.424, 0.0, 0.0], [-5.712, 9.894, 0.0], [0.0, 0.0, 24.127]], "sites_fractional": [["W", 0.1277, 0.6845, 0.0565], ["Se", 0.7938, 0.3521, 0.9875], ["Se", 0.7948, 0.3526, 0.1266], ["W", 0.2949, 0.0192, 0.0565], ["Se", 0.9611, 0.6841, 0.987], ["Se", 0.9618, 0.6851, 0.1262], ["W", 0.1292, 0.1838, 0.0566], ["Se", 0.7942, 0.8518, 0.9871], ["Se", 0.7946, 0.8506, 0.1261], ["W", 0.292, 0.5157, 0.0558], ["Se", 0.9603, 0.1855, 0.9893], ["Se", 0.9614, 0.1858, 0.1256], ["W", 0.4632, 0.853, 0.057], ["Se", 0.1268, 0.519, 0.9864], ["Se", 0.1288, 0.5188, 0.1261], ["W", 0.4607, 0.3521, 0.0555], ["Se", 0.1278, 0.0169, 0.9867], ["Se", 0.1273, 0.0157, 0.1255], ["W", 0.6281, 0.6843, 0.0566], ["Se", 0.2928, 0.3492, 0.9863], ["Se", 0.2953, 0.3521, 0.1251], ["W", 0.7927, 0.0168, 0.0574], ["Se", 0.4606, 0.6846, 0.9876], ["Se", 0.4587, 0.6825, 0.125], ["W", 0.6281, 0.1854, 0.0572], ["Se", 0.2966, 0.8528, 0.9887], ["Se", 0.2952, 0.8521, 0.1259], ["W", 0.7947, 0.5188, 0.0569], ["Se", 0.4618, 0.1853, 0.9869], ["Se", 0.4605, 0.1862, 0.1259], ["W", 0.9611, 0.8505, 0.0562], ["Se", 0.629, 0.5185, 0.9869], ["Se", 0.6267, 0.5175, 0.1259], ["W", 0.9614, 0.3545, 0.0569], ["Se", 0.6287, 0.02, 0.988], ["Se", 0.6278, 0.0185, 0.127], ["O", 0.6698, 0.2898, 0.5833], ["Zr", 0.4347, 0.0563, 0.4644], ["O", 0.4755, 0.6821, 0.5626], ["O", 0.7999, 0.9701, 0.5126], ["O", 0.2277, 0.182, 0.3308], ["Pr", 0.4288, 0.5679, 0.7279], ["Zr", 0.0283, 0.0427, 0.3037], ["Pr", 0.6537, 0.6763, 0.3449], ["O", 0.9024, 0.4628, 0.3261], ["Zr", 0.8164, 0.8999, 0.7537], ["O", 0.7291, 0.8929, 0.4077], ["Pr", 0.0882, 0.2379, 0.7053], ["O", 0.311, 0.0499, 0.4006], ["O", 0.0598, 0.7278, 0.3871], ["O", 0.2904, 0.6828, 0.7483], ["Zr", 0.2796, 0.545, 0.5855], ["O", 0.9286, 0.3734, 0.4386], ["O", 0.6241, 0.7838, 0.7735], ["Pr", 0.3899, 0.1414, 0.6992], ["O", 0.0639, 0.2563, 0.4087], ["O", 0.5651, 0.0794, 0.696], ["O", 0.3584, 0.1853, 0.4942], ["O", 0.5007, 0.9452, 0.291], ["Zr", 0.2307, 0.8577, 0.5811], ["O", 0.4596, 0.4339, 0.88], ["O", 0.89, 0.4509, 0.8105], ["O", 0.0555, 0.6893, 0.7649], ["O", 0.2431, 0.4616, 0.6594], ["O", 0.8366, 0.4802, 0.5118], ["O", 0.2788, 0.4817, 0.2244], ["O", 0.2121, 0.5335, 0.4515], ["O", 0.9026, 0.2357, 0.5304], ["Zr", 0.2874, 0.3499, 0.8391], ["Pr", 0.1138, 0.9058, 0.7975], ["O", 0.1287, 0.055, 0.7113], ["O", 0.6679, 0.4904, 0.38], ["O", 0.5364, 0.2259, 0.309], ["Zr", 0.1534, 0.6773, 0.6953], ["Zr", 0.6901, 0.3354, 0.3526], ["Pr", 0.4878, 0.9026, 0.7591], ["O", 0.5149, 0.7805, 0.679], ["Zr", 0.8408, 0.6614, 0.5501], ["O", 0.8354, 0.9578, 0.6693], ["O", 0.1669, 0.7743, 0.8669], ["O", 0.358, 0.5639, 0.8249], ["O", 0.528, 0.6249, 0.4402], ["O", 0.9985, 0.4929, 0.6919], ["Zr", 0.0095, 0.9205, 0.6511], ["O", 0.0763, 0.903, 0.2868], ["O", 0.5805, 0.5825, 0.6565], ["O", 0.4723, 0.7408, 0.3582], ["O", 0.7635, 0.1846, 0.3537], ["O", 0.3895, 0.276, 0.6152], ["O", 0.8394, 0.8139, 0.5939], ["O", 0.8945, 0.8929, 0.8288], ["Zr", 0.2142, 0.1625, 0.4165], ["O", 0.2413, 0.3654, 0.5423], ["Pr", 0.0605, 0.6186, 0.4661], ["Pr", 0.1345, 0.5712, 0.8259], ["O", 0.8126, 0.5542, 0.6295], ["O", 0.4162, 0.492, 0.3247], ["O", 0.8239, 0.1926, 0.6341], ["O", 0.1617, 0.1705, 0.233], ["Zr", 0.6041, 0.0963, 0.615], ["Zr", 0.3517, 0.5474, 0.3963], ["O", 0.2017, 0.7569, 0.2805], ["O", 0.635, 0.5559, 0.7901], ["Pr", 0.9665, 0.1124, 0.8608], ["O", 0.3999, 0.024, 0.6113], ["Zr", 0.7602, 0.2825, 0.4924], ["Zr", 0.2366, 0.3594, 0.2852], ["Zr", 0.0867, 0.3341, 0.4856], ["O", 0.3268, 0.3627, 0.4268], ["Zr", 0.8623, 0.071, 0.5879], ["Pr", 0.3305, 0.0135, 0.3078], ["O", 0.7998, 0.9394, 0.3001], ["O", 0.1476, 0.9844, 0.5819], ["O", 0.1713, 0.1393, 0.8492], ["O", 0.1259, 0.8263, 0.6611], ["Zr", 0.2363, 0.1834, 0.5595], ["Zr", 0.8976, 0.9356, 0.4531], ["O", 0.2475, 0.7011, 0.6168], ["O", 0.5951, 0.7247, 0.2523], ["O", 0.0416, 0.7141, 0.5497], ["O", 0.6481, 0.949, 0.5912], ["Zr", 0.5966, 0.4225, 0.6227], ["O", 0.8272, 0.6661, 0.286], ["Zr", 0.6253, 0.765, 0.6234], ["O", 0.6162, 0.2619, 0.4356], ["O", 0.6355, 0.5321, 0.5477], ["Pr", 0.571, 0.8515, 0.4869], ["O", 0.1836, 0.4834, 0.3345], ["Zr", 0.976, 0.3316, 0.3545], ["O", 0.3304, 0.9786, 0.7663], ["Zr", 0.6321, 0.9751, 0.3492], ["O", 0.6003, 0.3542, 0.6983], ["O", 0.0871, 0.1201, 0.4893], ["O", 0.9033, 0.7943, 0.722], ["O", 0.6005, 0.0892, 0.5152], ["O", 0.8629, 0.7563, 0.475], ["O", 0.1014, 0.4896, 0.5463], ["O", 0.0226, 0.0025, 0.386], ["Pr", 0.5715, 0.6695, 0.8597], ["Zr", 0.0183, 0.6881, 0.3119], ["Pr", 0.3655, 0.693, 0.2723], ["O", 0.5585, 0.8883, 0.8559], ["O", 0.0576, 0.1354, 0.6143], ["O", 0.296, 0.3329, 0.7557], ["Pr", 0.8186, 0.5498, 0.7349], ["O", 0.019, 0.2299, 0.2976], ["Pr", 0.9128, 0.4194, 0.6055], ["O", 0.9096, 0.1059, 0.77], ["O", 0.107, 0.3486, 0.8512], ["O", 0.3186, 0.8754, 0.5033], ["Pr", 0.5444, 0.4343, 0.4633], ["O", 0.5229, 0.9755, 0.4143], ["H", 0.8409, 0.7254, 0.2552], ["H", 0.752, 0.8912, 0.2665], ["H", 0.5818, 0.6551, 0.2264], ["H", 0.1115, 0.1787, 0.2025], ["H", 0.5921, 0.4702, 0.8098], ["H", 0.8364, 0.356, 0.8186], ["H", 0.2368, 0.8254, 0.8935], ["H", 0.5329, 0.9271, 0.8857]]}, "definitions": "The barrier for holes is the channel's valence edge less the insulator's, and that for electrons is the insulator's conduction edge less the channel's. By our own rule, the glass's valence edge passes over one filled level for every 20 anions, which in oxides usually puts it 0.2 to 0.7 eV under the highest, and with nitrogen can put it further. Its conduction edge passes over up to as many empty levels that are spread over fewer than ten atoms.", "run_times": ["r²SCAN and HSE06 on the channel in our DFT code, 2 runs (3 to 12 atoms): 24 to 45 s each on 16 vCPUs (AMD EPYC, Intel Xeon).", "melt, quench and vibrations of the glass with PET-MAD, 6 runs (98 atoms): 1,494 to 2,670 s each on 4 vCPUs (AMD EPYC).", "r²SCAN relaxation of the glass in our DFT code, 6 runs (98 atoms): 124 to 771 s each on 16 vCPUs (AMD EPYC, Intel Xeon).", "levels of the glass in our DFT code, once with HSE06 and twice with dielectric-dependent PBE0, 6 runs (98 atoms): 216 to 422 s each on 16 vCPUs (AMD EPYC, Intel Xeon).", "melt and quench of the film with PET-MAD, 16 runs (124 atoms): 1,286 to 2,872 s each on 4 vCPUs (AMD EPYC, Intel Xeon).", "relaxation of the sheet on the film with PET-MAD and D3, 16 runs (160 atoms): 384 to 839 s each on 4 vCPUs (AMD EPYC).", "r²SCAN+rVV10 relaxation of the stack in our DFT code, 16 runs (160 atoms): 88 to 340 s each on 16 vCPUs (AMD EPYC, Intel Xeon)."]}